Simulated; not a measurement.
{"formula": "Fe2PdPt", "space_group": "Cmmm", "property": "magnetocrystalline anisotropy and orbital moments", "method": {"name": "r²SCAN with spin–orbit coupling, in the projected form, by second variation, summed by tetrahedra, without the spins' canting", "program": "dft", "known_error": "On 20 ferromagnetic metals in our tests, given their measured structures and orders, it had the measured easy direction for 16 and the anisotropy constant within a factor of two for 10, but another order can reverse its sign. r²SCAN has no unique form for spins that can tilt. On 60 random magnets with small cells, in the DFT code but with smearing, older PAW data and coarser k-meshes, the spin–orbit part in its multicollinear form, which we trust less, differed from the projected form's by a median of 21%, and had the other sign for 6."}, "notes": ["The anisotropy field is 2K/M, the magnetic hardness is √(K/μ₀M²), and the bound on the energy product is for a coercivity as large as that field.", "With so heavy an element, second variation can be a third off a self-consistent result.", "The anisotropy is for 0 K, and includes the dipolar energy. We haven't tested the orbital moments against measurements.", "The remaining notes are on the crystal's structure and ground state.", "r²SCAN can give a metal moments that are too large, or that the real one lacks, and can choose the wrong order."], "structure": {"cell": {"a": 5.457, "b": 7.42, "c": 2.727}, "sites": [["Fe", "4e", 0.25, 0.25, 0], ["Pd", "2c", 0.5, 0, 0.5], ["Pt", "2d", 0, 0, 0.5]], "relaxed_in": "r²SCAN", "starting_structure": "a calculated one from the Alexandria database"}, "values": {"anisotropy_constant_MJ_per_m3": 3.48, "anisotropy_energy_meV_per_magnetic_atom": 0.6, "easy_axis": "b", "hard_axis": "c", "direction_is_clear_of_the_k_point_error": true, "anisotropy_field_T": 5.8, "magnetic_hardness_parameter": 1.4, "bound_on_the_energy_product_kJ_per_m3": 446, "spin_magnetisation_T": 1.5, "orbital_moments_μB": {"spins along b": {"Fe": 0.067, "Pd": 0.021, "Pt": 0.089}, "spins along a": {"Fe": 0.068, "Pd": 0.034, "Pt": 0.082}}}, "ground_state": {"method": "r²SCAN", "program": "dft", "energy_above_hull_meV_per_atom": 0, "magnetic_order": "ferromagnetic"}, "notes_on_the_results": {"notes": ["Spin–orbit coupling is added to the collinear state by second variation. In r²SCAN the spin moments within atomic spheres are Fe 3.28, Pd 0.38, Pt 0.42 μB. The magnetic atoms are taken to be those of Fe.", "The easiest direction is b. Spins along a cost 0.60 meV per magnetic atom more, and along c, the hardest, 1.07. The barrier between the first two is K = 3.48 MJ/m³, to within about 0.20 from the k-points and how they are summed.", "In meV per magnetic atom, the energy along a less that along b is made of +0.64 from spin–orbit coupling in second variation with smearing, +0.00 from removing the smearing and −0.04 from the dipolar fields between the atoms (without a sample's shape). Half the change in each element's spin–orbit energy is Fe −0.18, Pd +0.16, Pt +0.62. That splits what two elements cause together equally between them, and would add up to the first part if second order were exact.", "Orbital moments are means over a site's atoms, projected on orthogonalised (Löwdin) atomic orbitals, in second variation, and positive where parallel to the atom's spin.", "The dipolar part is summed over the spin density of the run without spin–orbit coupling. It leaves out each atom's field on itself, taking an atom to be all the points that lie nearest to it.", "In its projected form, r²SCAN sees the spin density only along the direction that is being tested, so a tilt of the spins away from that direction has no exchange field. Symmetry lets the spins cant when they lie along some of these directions. The projected form leaves out the energy of that canting, which can exceed the whole anisotropy, and reverse its sign.", "The finest k-mesh has 18,522 points. The directions' energies are summed on it by tetrahedra, which have no smearing but converge more slowly with the k-mesh. The density, the spin and orbital moments and the elements' shares have a Gaussian smearing of 0.1 eV. The PAW data and the cutoff, of 627 eV, are the defaults of the DFT code."]}, "run_times": {"this_property": ["r²SCAN single point (4 atoms, 686 k-points, spin-polarised): 15 s on 4 vCPUs (Intel Xeon).", "NumPy and SciPy, dipolar sum over the spin density: 1 s on 4 vCPUs (Intel Xeon).", "r²SCAN single point with force-theorem magnetic anisotropy, continued from the converged state, 2 runs (4 atoms, 686 k-points, spin-polarised): 2.4 min (5,488-point k-mesh for the non-self-consistent bands) and 4.3 min (18,522-point k-mesh for the non-self-consistent bands) on 4 vCPUs (Intel Xeon).", "Together these used 28 vCPU-minutes."]}}